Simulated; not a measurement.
{"material": "HfO2, as a (101) film at 0% biaxial strain", "series": ["HfO2, in a cell of 32 formula units, as a film at 0% strain: the film's plane changes", "Fluorite oxides, in a cell of 32 formula units, as a (101) film at 0% strain: the host changes", "HfO2, in a cell of 32 formula units, as a (101) film: the strain changes"], "method": "Plane-wave PAW DFT in our DFT code, with static nuclei, in a neutral periodic cell of 32 formula units, Hf32O64. Structures were searched with the learned potential PET-MAD, which also proposed the steps, and relaxed on r²SCAN+rVV10's forces at the k-point (¼, ¼, ¼). Values in r²SCAN, PBEsol and LDA are each relaxed again in that functional, on its own lattice, and HSE06's are single points on the r²SCAN+rVV10 structures. Energies, gaps and charges are taken on four k-points that include Γ, after a search for lower electronic states, which also tries spin in the main method, and in the others if the gap is narrow. A gap is between the last filled and the first empty level there, a defect's included. The smooth cutoff is centred at 570 eV, or 510 eV in HSE06. The film is a bulk cell with no surfaces, whose plane is held at this strain from the same composition's stress-free polar phase (positive is tensile). It can stretch and shear out of that plane. The polar phase's long axis is a, its polar and spacer layers alternate along b, and its polar axis is c. Space groups are those of the pure oxides. The starting state was tested for a plateau by relaxing its atoms further, towards 0.001 eV/Å, and then its cell if they moved, and any fall of over 0.5 meV per formula unit was kept. The reversed states and any minimum on a route weren't tested so. Coordinations are Hoppe's effective ones, with their weighted bond lengths. Uniform reversal is a climbing elastic band on which the rows of anions along c are held in step, as is the ions' net shift along a and b. The atoms are otherwise free. A barrier is its top over the starting state. That top wasn't tested for a second unstable direction, so a lower way may lie beside it. The polarisation is half the charge that a reversal moves along c, by Berry phases. Those phases, and the images' and the reversed state's energies, are at (¼, ¼, ¼). The steepest slope is the field along c at which the band's own path would run downhill throughout. Nothing is relaxed in a field, so it only estimates the intrinsic coercive field. Real films switch by nuclei and moving walls, at lower fields. The free path holds no atoms, and its barrier depends on the cell's size. It was searched with PET-MAD, on which its way between the saddles rests. The other methods have only the saddle that is highest in the main one.", "known_errors": ["The checks against measurements give mean differences, for r²SCAN+rVV10 unless another method is named. Our marks were set beforehand. A value's is in brackets, and changes between compositions or stresses have to be within 50% of their size, with 80% going the right way.", "The polarisation by the tetragonal route, against spontaneous ones inferred from Y-doped HfO2 films: 12% off on 3 values (mark 20%). This met our marks.", "That polarisation, against √3 times the remanent one of (111) HfO2 films with Ce, Y or Zr: 2.1 times as large on 5 values (mark 20%); the changes are 46% off; 2 of 2 go the right way. This missed our marks. A remanent value counts only the part of a film that is polar and switches.", "The steepest slope of a uniform reversal's energy against its polarisation, on the route where it's least, against the coercive fields along c of (111) HfO2 films with Ce, Y or Zr: 7.7 times as large on 5 values (mark 50%). This missed our marks. Films switch by nuclei and moving walls.", "Barriers have no measured values. Other dopants weren't checked, nor the effects of vacancies or strain.", "VASP's r²SCAN+rVV10 differs by 4% on 22 barriers (of 74 meV per formula unit on average).", "In undoped crystals, on 24 barriers (of 106 meV per formula unit on average), the differences from the RPA are 5% for r²SCAN+rVV10, 7% for r²SCAN, 5% for PBEsol, 9% for LDA and 12% for HSE06.", "The free path is searched twice, the second time harder, and the lower sound one is kept. ", "Our DFT code warns that the Berry phases' mesh is coarse, but 2×2×4 k-points changed 15 polarisations by 0.3% at most.", "Another quasi-random arrangement of the dopants changed 48 uniform barriers by 11% on average, and 37 meV per formula unit at most."], "starting_state": {"r²SCAN+rVV10": {"a_b_c_A": [5.231, 5.019, 5.043], "volume_per_cation_site_A3": 33.1, "by_element": {"Hf": {"coordination": 6.8, "bond_A": 2.132, "bader_charge_e": 2.73}, "O": {"coordination": 3.4, "bond_A": 2.131, "bader_charge_e": -1.37}}, "mean_anion_shifts_from_fluorite_A": {"tetragonal_along_a": 0.351, "polar_along_c": 0.286, "antipolar_along_c": 0.286}, "mean_stress_in_the_plane_GPa": 0.0}, "gap_eV": {"r²SCAN+rVV10": 4.97, "HSE06": 6.14}}, "uniform_reversal": {"by the tetragonal structure": {"motion": "The threefold oxygens go back through their fluorite sites, and the same layers end polar.", "barrier_meV_per_formula_unit": {"r²SCAN+rVV10": 87.5, "r²SCAN": 86.4, "PBEsol": 81.5, "LDA": 80.8, "HSE06": 83.2}, "polarisation_uC_per_cm2": {"r²SCAN+rVV10": 54.0, "r²SCAN": 52.1, "PBEsol": 54.4, "LDA": 56.8}, "steepest_slope_as_a_field_there_and_back_MV_per_cm": {"r²SCAN+rVV10": [20.1, 20.1], "r²SCAN": [19.9, 19.7], "PBEsol": [18.9, 18.7], "LDA": [19.9, 19.9]}, "reversed_state's_energy_meV_per_formula_unit": {"r²SCAN+rVV10": 0.0, "r²SCAN": 0.0, "PBEsol": 0.0, "LDA": 0.0}, "r²SCAN+rVV10": {"tetragonal_minimum": "yes", "polarisation_normal_to_the_film_uC_per_cm2": 38.8, "anions'_mean_travel_against_the_cations_A": 0.572, "effective_charge_of_an_anion_over_that_travel_e": -1.95, "images": {"charge_switched_uC_per_cm2": [0.0, 7.0, 13.8, 20.9, 28.5, 35.7, 54.2, 72.3, 79.5, 87.1, 94.1, 100.9, 107.9], "energy_meV_per_formula_unit": [0.0, 10.5, 35.6, 64.0, 82.9, 87.5, 82.8, 87.5, 82.8, 64.0, 35.7, 10.6, 0.0], "largest_force_left_eV_per_A": 0.04}}, "top": {"r²SCAN+rVV10": {"a_b_c_A": [5.201, 5.019, 5.062], "angles_deg": [90.0, 90.1, 90.0], "volume_per_cation_site_A3": 33.03, "by_element": {"Hf": {"coordination": 6.4, "bond_A": 2.125, "bader_charge_e": 2.74}, "O": {"coordination": 3.2, "bond_A": 2.125, "bader_charge_e": -1.37}}, "mean_anion_shifts_from_fluorite_A": {"tetragonal_along_a": 0.286, "polar_along_c": -0.088, "antipolar_along_c": -0.054}, "mean_stress_in_the_plane_GPa": -1.4}, "gap_eV": {"r²SCAN+rVV10": 5.27, "HSE06": 6.44}}}, "with the layers changing roles": {"motion": "The spacer layers turn polar as the polar ones turn into spacers. Halfway is the Pbcn structure, or the tetragonal one where the antipolar shift vanishes.", "barrier_meV_per_formula_unit": {"r²SCAN+rVV10": 75.9, "r²SCAN": 54.5, "PBEsol": 70.5, "HSE06": 42.7}, "HSE06_along_the_band": {"about": "The r²SCAN+rVV10 top is image 4, where the start is 0. HSE06 was run on each inner image whose r²SCAN+rVV10 energy over the start is positive and exceeds 80% of HSE06's at that top, and its highest counts as its top. Its own path wasn't relaxed.", "energy_by_image_meV_per_formula_unit": {"2": 31.7, "3": 42.7, "4": 38.6, "5": 29.0, "6": 25.1, "7": 29.3, "8": 38.6, "9": 42.7, "10": 32.0}}, "polarisation_uC_per_cm2": {"r²SCAN+rVV10": 54.0, "r²SCAN": 52.1, "PBEsol": 54.4, "LDA": 56.8}, "steepest_slope_as_a_field_there_and_back_MV_per_cm": {"r²SCAN+rVV10": [16.2, 16.2], "r²SCAN": [13.5, 13.6], "PBEsol": [15.7, 15.7], "LDA": [19.7, 19.7]}, "reversed_state's_energy_meV_per_formula_unit": {"r²SCAN+rVV10": 0.0, "r²SCAN": 0.0, "PBEsol": 0.0, "LDA": 0.0}, "antipolar_shift_near_halfway_A": {"r²SCAN+rVV10": 0.31, "r²SCAN": 0.33, "PBEsol": 0.31, "LDA": 0.28}, "r²SCAN+rVV10": {"polarisation_normal_to_the_film_uC_per_cm2": 38.8, "anions'_mean_travel_against_the_cations_A": 0.572, "effective_charge_of_an_anion_over_that_travel_e": -1.95, "images": {"charge_switched_uC_per_cm2": [0.0, 9.7, 20.1, 29.9, 37.1, 46.4, 54.3, 62.0, 70.9, 78.0, 87.9, 98.2, 107.9], "energy_meV_per_formula_unit": [0.0, 50.9, 72.4, 76.0, 73.1, 71.8, 73.2, 76.0, 72.6, 51.3, 17.3, 0.0], "largest_force_left_eV_per_A": 0.04}}, "top": {"r²SCAN+rVV10": {"a_b_c_A": [5.449, 5.019, 5.12], "angles_deg": [90.0, 86.8, 90.0], "volume_per_cation_site_A3": 34.95, "by_element": {"Hf": {"coordination": 6.0, "bond_A": 2.098, "bader_charge_e": 2.74}, "O": {"coordination": 3.0, "bond_A": 2.101, "bader_charge_e": -1.37}}, "mean_anion_shifts_from_fluorite_A": {"tetragonal_along_a": 0.447, "polar_along_c": 0.098, "antipolar_along_c": 0.281}, "mean_stress_in_the_plane_GPa": 2.0}, "gap_eV": {"r²SCAN+rVV10": 5.35, "HSE06": 6.53}}}, "across the cation planes": {"motion": "The threefold oxygens go on through a plane of cations, by the Pbcm structure. That moves charge the opposite way to the other two routes.", "barrier_meV_per_formula_unit": {"r²SCAN+rVV10": 173.2, "r²SCAN": 187.1, "PBEsol": 175.6, "LDA": 172.4, "HSE06": 201.1}, "polarisation_uC_per_cm2": {"r²SCAN+rVV10": 68.1, "r²SCAN": 69.3, "PBEsol": 67.7, "LDA": 67.4}, "steepest_slope_as_a_field_there_and_back_MV_per_cm": {"r²SCAN+rVV10": [17.8, 17.9], "r²SCAN": [18.7, 18.7], "PBEsol": [18.2, 18.2], "LDA": [18.6, 18.6]}, "reversed_state's_energy_meV_per_formula_unit": {"r²SCAN+rVV10": 0.0, "r²SCAN": 0.0, "PBEsol": 0.0, "LDA": 0.0}, "r²SCAN+rVV10": {"polarisation_normal_to_the_film_uC_per_cm2": 49.0, "anions'_mean_travel_against_the_cations_A": 0.688, "effective_charge_of_an_anion_over_that_travel_e": -2.04, "images": {"charge_switched_uC_per_cm2": [0.0, 7.6, 18.6, 33.5, 50.3, 68.0, 85.9, 102.7, 117.5, 128.6, 136.2], "energy_meV_per_formula_unit": [0.0, 10.9, 45.9, 100.4, 151.9, 173.1, 151.7, 99.9, 45.5, 10.7, 0.0], "largest_force_left_eV_per_A": 0.04}}, "top": {"r²SCAN+rVV10": {"a_b_c_A": [5.263, 5.019, 4.934], "angles_deg": [90.0, 90.8, 90.0], "volume_per_cation_site_A3": 32.58, "by_element": {"Hf": {"coordination": 6.1, "bond_A": 2.117, "bader_charge_e": 2.72}, "O": {"coordination": 3.1, "bond_A": 2.104, "bader_charge_e": -1.36}}, "mean_anion_shifts_from_fluorite_A": {"tetragonal_along_a": 0.367, "polar_along_c": 0.617, "antipolar_along_c": 0.617}, "mean_stress_in_the_plane_GPa": 3.4}, "gap_eV": {"r²SCAN+rVV10": 4.9, "HSE06": 5.88}}}}, "easiest_uniform_route": {"r²SCAN+rVV10": "with the layers changing roles", "r²SCAN": "with the layers changing roles", "PBEsol": "with the layers changing roles", "LDA": "by the tetragonal structure", "HSE06": "with the layers changing roles"}, "lowest_free_path_found": {"search": "PET-MAD relaxed 14 paths, towards 3 reversed states. The one that was kept, by its r²SCAN+rVV10 top, began as the route across the cation planes, taken by single rows of oxygen. It has 6 high summits in PET-MAD, of which r²SCAN+rVV10 refined 2.", "barrier_meV_per_formula_unit": {"r²SCAN+rVV10": 61.2, "PBEsol": 60.0, "LDA": 59.8}, "PET-MAD": {"deepest_well_on_the_way_under_both_polar_states_meV_per_formula_unit": 14}, "r²SCAN+rVV10": {"barrier_eV_per_cell": 1.96, "barrier_over_the_lowest_uniform_one": 0.81, "rows_of_oxygen_at_the_top": {"under a fifth of the way": 5, "on their way": 3, "over four fifths of the way": 0}}, "top": {"r²SCAN+rVV10": {"a_b_c_A": [5.219, 5.019, 5.032], "angles_deg": [89.7, 90.3, 89.7], "volume_per_cation_site_A3": 32.95, "by_element": {"Hf": {"coordination": 6.7, "bond_A": 2.132, "bader_charge_e": 2.73}, "O": {"coordination": 3.4, "bond_A": 2.128, "bader_charge_e": -1.36}}, "mean_anion_shifts_from_fluorite_A": {"tetragonal_along_a": 0.35, "polar_along_c": 0.451, "antipolar_along_c": 0.452}, "mean_stress_in_the_plane_GPa": 1.2}, "gap_eV": {"r²SCAN+rVV10": 5.03, "HSE06": 6.18}}}, "changes": {"from": "HfO2, stress-free", "the barrier to uniform reversal by the tetragonal structure, in meV per formula unit": {"r²SCAN+rVV10": 1.9, "PBEsol": 1.7, "LDA": 1.9, "HSE06": 3.0, "methods_agree_on_the_sign": "too close to tell"}, "the barrier to uniform reversal with the layers changing roles, in meV per formula unit": {"r²SCAN": -11.0, "HSE06": -9.3, "methods_agree_on_the_sign": "yes"}, "the barrier to uniform reversal across the cation planes, in meV per formula unit": {"r²SCAN+rVV10": 5.5, "r²SCAN": 5.1, "PBEsol": 5.1, "LDA": 6.2, "HSE06": 1.0, "methods_agree_on_the_sign": "too close to tell"}, "the barrier on the lowest free path found, in meV per formula unit": {"r²SCAN+rVV10": 0.3, "r²SCAN": 0.0, "PBEsol": 0.0, "LDA": 0.1, "methods_agree_on_the_sign": "too close to tell"}, "the polarisation that reverses by the tetragonal structure, in μC/cm²": {"r²SCAN+rVV10": 0.1, "r²SCAN": -0.1, "PBEsol": 0.0, "LDA": -0.1, "methods_agree_on_the_sign": "too close to tell"}, "the polarisation that reverses across the cation planes, in μC/cm²": {"r²SCAN+rVV10": -0.1, "r²SCAN": 0.0, "PBEsol": 0.0, "LDA": 0.0, "methods_agree_on_the_sign": "too close to tell"}}, "r²SCAN+rVV10_structure_at_the_top_with_the_layers_changing_roles": {"cell_A": [[10.896, -0.003, 0.145], [0.0, 10.037, 0.0], [0.435, -0.003, 10.232]], "fractional_positions": {"Hf": "0.0212 0.9944 0.0178; 0.0212 0.9944 0.5178; 0.9788 0.2383 0.2573; 0.9788 0.2383 0.7573; 0.0212 0.4944 0.0178; 0.0212 0.4944 0.5178; 0.9788 0.7383 0.2573; 0.9788 0.7383 0.7573; 0.2288 0.0116 0.2573; 0.2288 0.0116 0.7573; 0.2712 0.2556 0.0178; 0.2712 0.2556 0.5178; 0.2288 0.5116 0.2573; 0.2288 0.5116 0.7573; 0.2712 0.7556 0.0178; 0.2712 0.7556 0.5178; 0.5212 0.9944 0.0178; 0.5212 0.9944 0.5178; 0.4788 0.2383 0.2573; 0.4788 0.2383 0.7573; 0.5212 0.4944 0.0178; 0.5212 0.4944 0.5178; 0.4788 0.7383 0.2573; 0.4788 0.7383 0.7573; 0.7288 0.0116 0.2573; 0.7288 0.0116 0.7573; 0.7712 0.2556 0.0178; 0.7712 0.2556 0.5178; 0.7288 0.5116 0.2573; 0.7288 0.5116 0.7573; 0.7712 0.7556 0.0178; 0.7712 0.7556 0.5178", "O": "0.1472 0.1343 0.1213; 0.0821 0.1172 0.3681; 0.1472 0.1343 0.6213; 0.0821 0.1172 0.8681; 0.0858 0.3900 0.1743; 0.1849 0.3993 0.4248; 0.0858 0.3900 0.6743; 0.1849 0.3993 0.9248; 0.1472 0.6343 0.1213; 0.0821 0.6172 0.3681; 0.1472 0.6343 0.6213; 0.0821 0.6172 0.8681; 0.0858 0.8900 0.1743; 0.1849 0.8993 0.4248; 0.0858 0.8900 0.6743; 0.1849 0.8993 0.9248; 0.3972 0.1157 0.1212; 0.3321 0.1327 0.3681; 0.3972 0.1157 0.6212; 0.3321 0.1327 0.8681; 0.3359 0.3600 0.1744; 0.4348 0.3508 0.4247; 0.3359 0.3600 0.6744; 0.4348 0.3508 0.9247; 0.3972 0.6157 0.1212; 0.3321 0.6327 0.3681; 0.3972 0.6157 0.6212; 0.3321 0.6327 0.8681; 0.3359 0.8600 0.1744; 0.4348 0.8508 0.4247; 0.3359 0.8600 0.6744; 0.4348 0.8508 0.9247; 0.6472 0.1343 0.1213; 0.5821 0.1172 0.3681; 0.6472 0.1343 0.6213; 0.5821 0.1172 0.8681; 0.5858 0.3900 0.1743; 0.6849 0.3993 0.4248; 0.5858 0.3900 0.6743; 0.6849 0.3993 0.9248; 0.6472 0.6343 0.1213; 0.5821 0.6172 0.3681; 0.6472 0.6343 0.6213; 0.5821 0.6172 0.8681; 0.5858 0.8900 0.1743; 0.6849 0.8993 0.4248; 0.5858 0.8900 0.6743; 0.6849 0.8993 0.9248; 0.8972 0.1157 0.1212; 0.8321 0.1327 0.3681; 0.8972 0.1157 0.6212; 0.8321 0.1327 0.8681; 0.8359 0.3600 0.1744; 0.9348 0.3508 0.4247; 0.8359 0.3600 0.6744; 0.9348 0.3508 0.9247; 0.8972 0.6157 0.1212; 0.8321 0.6327 0.3681; 0.8972 0.6157 0.6212; 0.8321 0.6327 0.8681; 0.8359 0.8600 0.1744; 0.9348 0.8508 0.4247; 0.8359 0.8600 0.6744; 0.9348 0.8508 0.9247"}}, "run_times": ["tighter r²SCAN+rVV10 relaxations of the phases in our DFT code, 6 runs (96 atoms): 50 to 144 s each on 8 vCPUs (AMD EPYC, Intel Xeon).", "one route's r²SCAN+rVV10 relaxations and elastic bands in our DFT code, with starts and steps from PET-MAD, 3 runs (96 atoms): 669 to 1,494 s each on 8 vCPUs (AMD EPYC).", "a search for paths with PET-MAD, and its r²SCAN+rVV10 saddles in our DFT code, 2 runs (96 atoms): 911 to 1,069 s each on 16 vCPUs (AMD EPYC).", "r²SCAN+rVV10 single points in our DFT code, with a search for lower electronic states and Bader charges (96 atoms): 1,664 s on 8 vCPUs (AMD EPYC).", "the phases, bands and saddle relaxed again in r²SCAN, in our DFT code, with steps from PET-MAD (96 atoms): 3,125 s on 8 vCPUs (Intel Xeon).", "tighter r²SCAN relaxations of the phases in our DFT code (96 atoms): 1,159 s on 8 vCPUs (Intel Xeon).", "r²SCAN single points in our DFT code, with a search for lower electronic states (96 atoms): 659 s on 8 vCPUs (AMD EPYC).", "the phases, bands and saddle relaxed again in PBEsol, in our DFT code, with steps from PET-MAD (96 atoms): 1,177 s on 8 vCPUs (AMD EPYC).", "tighter PBEsol relaxations of the phases in our DFT code (96 atoms): 402 s on 8 vCPUs (AMD EPYC).", "PBEsol single points in our DFT code, with a search for lower electronic states (96 atoms): 337 s on 8 vCPUs (Intel Xeon).", "the phases, bands and saddle relaxed again in LDA, in our DFT code, with steps from PET-MAD (96 atoms): 2,058 s on 8 vCPUs (AMD EPYC).", "tighter LDA relaxations of the phases in our DFT code (96 atoms): 340 s on 8 vCPUs (Intel Xeon).", "LDA single points in our DFT code, with a search for lower electronic states (96 atoms): 289 s on 8 vCPUs (AMD EPYC).", "HSE06 single points in our DFT code, with a search for lower electronic states (96 atoms): 8,329 s on 16 vCPUs (Intel Xeon).", "r²SCAN+rVV10 single points in our DFT code, with a search for lower electronic states and Berry phases (96 atoms): 3,999 s on 8 vCPUs (Intel Xeon).", "r²SCAN single points in our DFT code, with a search for lower electronic states and Berry phases (96 atoms): 7,264 s on 8 vCPUs (Intel Xeon).", "PBEsol single points in our DFT code, with a search for lower electronic states and Berry phases (96 atoms): 744 s on 8 vCPUs (Intel Xeon).", "LDA single points in our DFT code, with a search for lower electronic states and Berry phases (96 atoms): 939 s on 8 vCPUs (Intel Xeon).", "HSE06 single points in our DFT code, with a search for lower electronic states (96 atoms): 87 s on one H100."]}